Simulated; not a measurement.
{"formula": "TlBa2CuHgO5", "space_group": "I4mm", "property": "magnetic moments under pressure", "method": {"name": "r²SCAN, from cells of slightly less and more volume with the shape and atoms relaxed, at 0 K", "program": "dft", "known_error": "In our tests of r²SCAN on three strongly magnetic metals, the net moment's fall with pressure was within 12% of the measured one in two of them, but three times too small in YFe₂, and in 29 crystals whose d ln m/d ln V was 1 or more, another meta-GGA found no magnetic order in half, and typically differed by a factor of two in the rest."}, "notes": ["The values leave out spin–orbit coupling.", "The remaining notes are on the crystal's structure and ground state.", "r²SCAN binds monovalent Cu in oxides too weakly against divalent Cu and the metal, by about 0.1 eV for each Cu atom in our test against measurement. So it makes Cu₂O unstable against CuO and Cu, though the real one is stable.", "Without a U, r²SCAN can turn an insulating oxide or halide with moments into a metal.", "r²SCAN can give a metal moments that are too large, or that the real one lacks, and can choose the wrong order."], "caution": "Some of these results are doubtful; see the notes after them.", "structure": {"cell": {"a": 3.933, "c": 22.804}, "sites": [["Tl", "2a", 0, 0, 0], ["Ba", "2a", 0, 0, 0.2192], ["Ba", "2a", 0, 0, 0.3855], ["Cu", "2a", 0, 0, 0.8101], ["Hg", "2a", 0, 0, 0.5937], ["O", "2a", 0, 0, 0.506], ["O", "2a", 0, 0, 0.6801], ["O", "2a", 0, 0, 0.9012], ["O", "4b", 0, 0.5, 0.3004]], "relaxed_in": "r²SCAN", "starting_structure": "a calculated one from the Materials Project"}, "values": {"log_moment_slope_with_log_volume": null, "hydrostatic_bulk_modulus_GPa": 62.4}, "ground_state": {"method": "r²SCAN", "program": "dft", "energy_above_hull_meV_per_atom": 62, "magnetic_order": "antiferromagnetic"}, "notes_on_the_results": {"notes": ["With 2% less and more volume (steps of 0.02 in ln V), and the shape and atoms relaxed, in the same magnetic order, the pressure changes by +1.28 and −1.21 GPa, which is a bulk modulus of 62.4 GPa. Each 1% of volume changes a by 0.34% and c by 0.33%.", "The integral of the spin density's size, which is 0.14 μB per atom, changes by −6.88% when squeezed and by +3.97% when stretched. Those make no single slope, as where the spin state changes. The squeezed side alone gives a d ln m/d ln V of 3.44 and the stretched side 1.99, and neither counts as a result.", "Its elastic constants didn't settle whether the structure is mechanically stable, and these results are for it with its symmetry kept.", "The remaining notes are on the crystal's structure and ground state.", "Against the structure on which the magnetic orders were first compared, the lowest one's relaxation strains the crystal by up to 2.3% and shifts atoms by up to 0.12 Å."]}, "run_times": {"this_property": ["r²SCAN relaxation in a fixed cell, 8 runs (20 atoms, 270 k-points, spin-polarised): from 77 s (4 steps) to 1.7 min (6 steps) on 16 vCPUs (AMD EPYC), summing to 12 min."]}}